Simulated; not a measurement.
{"formula": "MgHgSn2P4", "space_group": "I-4", "property": "doping limits", "method": {"name": "r²SCAN+rVV10 supercells of the charged native defects, at one k-point, corrected for their size, and set against HSE06's band edges", "program": "VASP 6.6.1, with our DFT code for the band edges and the permittivity, and pydefect 0.10.1 for the correction", "known_error": "Where two crystals' limits differed by 0.75 eV or more, the one with the lower value had reached the higher measured carrier density in 26 of 26 p-type pairs, mostly against three oxides, and 36 of 47 n-type ones, and in wide gaps the limits can be too hopeful by 0.7 eV or more."}, "notes": ["The limits are from vacancies of Mg, Hg, Sn and P; interstitial Mg, Hg, Sn and P; the antisites P on Mg, P on Hg, P on Sn, Mg on P, Hg on P, Sn on Mg, Sn on Hg, Mg on Sn, Hg on Sn and Sn on P. Net charges are in brackets, with any spin. With its electrons paired, each is taken at its usual charges, or, if it has none, at growing charges of both signs, up to one that is too great for it, and beyond 4 only as far as its ions' full charges lead. Unpaired electrons are tried where one of those states has a level for them. A listed state needn't be the defect's stable one anywhere in the gap, and at a high charge may include carriers that the host traps beside it. The supercell has 48 atoms, and its images lie 10.9 Å apart. There, at one mean-value k-point, away from Γ, VASP relaxed 95 defect structures with PBEsol, and then, with r²SCAN+rVV10, each defect's best at each charge that it held. A relaxation stops, often at its first step in the second functional, once it is predicted to gain under 4 meV more in the first or 8 meV in the second, and that gain is counted. One that runs out of steps may have up to 50 meV left. The size correction (after Kumagai and Oba) uses a static permittivity of 13.6 to 13.9 by axis.", "A limit is the Fermi level at which the first of these native defects costs nothing, and says nothing of whether a dopant dissolves or is shallow.", "The remaining notes are on the crystal's structure and ground state.", "Without spin–orbit coupling, a narrow gap in r²SCAN+rVV10 of a compound of Sb, Te, Hg or Tl can be too wide as well as too narrow."], "values": {"host_band_gap_eV": 1.35, "p_type_limit_above_valence_band_eV": 0.59, "n_type_limit_below_conduction_band_eV": -0.27, "growth_for_these_limits": "the best for each doping"}, "structure": {"cell": {"a": 5.889, "c": 11.505}, "sites": [["Mg", "2a", 0, 0, 0], ["Hg", "2c", 0, 0.5, 0.25], ["Sn", "2b", 0, 0, 0.5], ["Sn", "2d", 0, 0.5, 0.75], ["P", "8g", 0.2457, 0.2527, 0.6237]], "relaxed_in": "r²SCAN+rVV10", "starting_structure": "a calculated one from the Open Quantum Materials Database"}, "ground_state": {"method": "r²SCAN+rVV10", "program": "our DFT code", "energy_above_hull_meV_per_atom": 43, "magnetic_order": "none"}, "notes_on_the_results": {"notes": ["Aligned by the mean electrostatic potential, HSE06's valence-band top lies 0.23 eV below r²SCAN+rVV10's, and its conduction-band bottom 0.13 eV above r²SCAN+rVV10's, whose gap is 0.98 eV with the supercell's settings. These values leave out spin–orbit coupling, which narrows the ground state's gap by 0.02 eV. The chemical potentials are bounded by the crystal's competing phases, calculated in our DFT code with r²SCAN+rVV10 at 0 K. Any lower form of its own formula is ignored. These energies put the crystal 43 meV per atom above its competing phases of other formulas, so it is taken as level with them, which narrows the chemical potentials' range or fixes them.", "p-type limit: 0.59 eV, counted from the valence-band top into the gap. With the Fermi level there, Sn on Hg (2+) costs nothing. This is with chemical potentials, counted from the elements at 0 K, of −1.23 eV for Mg, 0.00 eV for Hg, 0.00 eV for Sn and −0.19 eV for P, in equilibrium with elemental Hg, elemental Sn, solid MgP₄ from the Materials Project and solid Mg₃P₂ from the Materials Project.", "In that growth, with the Fermi level at the valence-band top, the formation energies, in the order in which the donors would pin it, are −1.19 eV for Sn on Hg (2+), −0.91 eV for Sn on Mg (2+), −0.17 eV for interstitial Mg (2+), −0.05 eV for Sn on Hg (+, spin 1/2), 0.62 eV for Hg on P (3+), 0.66 eV for P on Hg (3+), 0.71 eV for P on Mg (3+), 0.54 eV for Hg on P (2+, spin 1/2), 1.24 eV for interstitial Sn (4+), 0.35 eV for Sn on Mg (+, spin 1/2), 0.40 eV for P on Sn (+), 0.81 eV for P on Hg (2+, spin 1/2), 1.28 eV for Mg on P (3+), 1.45 eV for interstitial Sn (3+, spin 1/2), 1.46 eV for interstitial P (3+), 1.04 eV for P on Mg (2+, spin 1/2), 1.05 eV for interstitial Hg (2+), 1.25 eV for interstitial P (2+, spin 1/2), 0.71 eV for Hg on P (+), 1.54 eV for Mg on P (2+, spin 1/2), 1.59 eV for interstitial Sn (2+), 0.92 eV for the P vacancy (+), 1.22 eV for P on Hg (+), 1.36 eV for interstitial Mg (+, spin 1/2), 1.45 eV for interstitial P (+), 1.52 eV for P on Mg (+), 1.56 eV for Mg on P (+), 1.93 eV for interstitial Hg (+, spin 1/2) and 3.08 eV for interstitial Sn (+, spin 1/2). Where a defect costs more at a greater charge, by these energies it never takes that charge with the Fermi level in the gap. Sn on Hg (2+) has 4 P at 2.54 Å, where Hg had 4 P at 2.56 Å.", "n-type limit: −0.27 eV, counted from the conduction-band bottom into the gap, and so inside the band. Only with the Fermi level there would Mg on Sn (2−) cost nothing. By HSE06's edges that is too near the edge to tell whether n-type doping is hindered. This is with chemical potentials, counted from the elements at 0 K, of −1.47 eV for Mg, 0.00 eV for Hg, 0.00 eV for Sn and −0.13 eV for P, in equilibrium with elemental Hg, elemental Sn, solid MgP₄ from the Materials Project and solid SnP from our own calculations. The limit depends on how stable solid SnP really is, for which only a predicted structure was used.", "In that growth, with the Fermi level at the conduction-band bottom, the formation energies, in the order in which the acceptors would pin it, are 0.54 eV for Mg on Sn (2−), 0.76 eV for Hg on Sn (2−), 0.86 eV for the Mg vacancy (2−), 0.88 eV for the Hg vacancy (2−), 1.69 eV for the P vacancy (3−), 1.48 eV for the P vacancy (2−, spin 1/2), 3.22 eV for the Sn vacancy (4−), 1.02 eV for Sn on P (−), 3.08 eV for the Sn vacancy (3−, spin 1/2), 1.03 eV for the P vacancy (−), 3.43 eV for Hg on P (3−), 2.41 eV for Hg on P (2−, spin 1/2), 3.86 eV for Mg on P (3−), 1.50 eV for Hg on Sn (−, spin 1/2), 1.52 eV for Mg on Sn (−, spin 1/2), 4.71 eV for interstitial P (3−), 1.63 eV for Hg on P (−), 3.75 eV for interstitial P (2−, spin 1/2), 2.64 eV for interstitial P (−) and 2.96 eV for Mg on P (−). Where a defect costs more at a greater charge, by these energies it never takes that charge with the Fermi level in the gap. For a lower form of interstitial P (3−) there is only a rough estimate from PBEsol, by which it would pin the Fermi level later. Mg on Sn (2−) has 4 P at 2.49 Å, where Sn had 4 P at 2.51 Å.", "The P vacancy (3+), the P vacancy (2+), Mg on P (5+), Mg on P (4+), Hg on P (5+) and Hg on P (4+) are left out, since each doesn't hold that charge here, and takes electrons from the valence band or from distant atoms. Mg on P (2−) is left out, since it doesn't hold that charge here, and gives electrons to the conduction band or to distant atoms. Whether a defect holds a charge was tested only in PBEsol or r²SCAN, so a state that is left out might be held with the Fermi level between r²SCAN's band edge and HSE06's. The n-type limit lies beyond r²SCAN's own band edge, so such a state could pin the Fermi level sooner. A hole or an electron in a wide orbital that is made of a band's own states is taken to move with that band's edge from r²SCAN to HSE06. The formation energies above include that change, which is 0.13 eV for interstitial Sn (+, spin 1/2), 0.23 eV for Mg on P (2+, spin 1/2), 0.13 eV for interstitial P (2−, spin 1/2), 0.23 eV for Mg on Sn (−, spin 1/2), 0.26 eV for Hg on P (3−), 0.13 eV for Hg on P (2−, spin 1/2) and 0.23 eV for Hg on Sn (−, spin 1/2)."]}, "run_times": {"this_property": ["Our DFT code, r²SCAN single point, 2 runs (8 atoms): 6 s (4×4×4 k-mesh) and 10 s (200 k-points) on 4 vCPUs (AMD EPYC).", "Our DFT code, r²SCAN single point with band energies, 2 runs (8 atoms, 4×4×4 k-mesh): 6 s (bands at 18 k-points) and 11 s (bands at 62 k-points) on 4 vCPUs (AMD EPYC).", "Our DFT code, HSE06 single point with band energies (8 atoms, 75 k-points, bands at 2 k-points): 27 s on 16 vCPUs (AMD EPYC 9R45).", "Our DFT code, r²SCAN single point with band energies (8 atoms, 5×5×5 k-mesh, bands at 4 k-points): 28 s on 4 vCPUs (AMD EPYC 7R43).", "Our DFT code, r²SCAN DFPT Γ-point phonons, permittivity and Born charges with their ground state (8 atoms, 128 k-points, 9×9×9 k-mesh for the density and further k-points of its own for the field's response): 85 s on 16 vCPUs (Intel Xeon).", "pydefect, finite-size charge corrections, 144 runs: 2 to 4 s each on 4 vCPUs, summing to 6.8 min.", "Its runs, timed or not, include those on the perfect crystal, and any on an element, but not those behind its hull of competing phases."]}}